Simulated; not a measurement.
{"formula": "Ba7Bi(BO3)6", "space_group": "R-3", "property": "relaxed structure and formation energy", "method": {"name": "r²SCAN", "program": "our DFT code", "known_error": "On oxides and halides in our tests, it missed measured formation enthalpies by 0.07 eV per atom and volumes by 1% on average. Its competing phases and elements may have used any of our builds. Put on one zero, their energies agreed within 0.13 meV per atom in nine of ten, but about one magnetic run in fifty ended in another state."}, "notes": ["A learned potential took the relaxation's first steps, and DFT finished it. No distortion of lower symmetry was looked for, except any that an order of spins or orbitals brings, so the crystal may be unstable against one.", "The values with spin–orbit coupling rest on a further run, with no atom moved and the spins started along c. All the others leave it out. In our tests on six compounds, our DFT code and VASP differed by 0.01 eV per atom on average in the coupling's effect on the formation energy.", "Without spin–orbit coupling, which lowers free atoms of Tl, Pb, Bi and Po, the cohesive energy is too high.", "A label such as Ba1 counts that element's sites, in the structure's order.", "The formation energy is relative to bcc Ba, rhombohedral Bi, α-rhombohedral B and O₂ molecules.", "Our list of phases has no other structure of this formula, so none was compared.", "Its gap is called direct or indirect in the zone of the magnetic cell, which is twice as large as the crystal's primitive cell and folds its bands.", "r²SCAN can choose the wrong magnetic order, or give one to a crystal that really has none."], "caution": "Some of these results are doubtful; see the notes after them.", "values": {"formation_energy_eV_per_atom": -2.831, "energy_above_hull_meV_per_atom": 0, "cohesive_energy_eV_per_atom": 6.11, "band_gap_eV": 0.4, "gap_is_direct": false, "least_direct_gap_eV": 0.48, "density_g_per_cm3": 5.17, "volume_Å3_per_atom": 15.29, "magnetic_order": "antiferromagnetic", "kind_of_order_is_decided_in_this_method": false, "net_moment_μB_per_formula_unit": 0.0, "formation_energy_with_spin_orbit_eV_per_atom": -2.816, "band_gap_with_spin_orbit_eV": 0.41, "dimensions_of_bonding": 3, "is_polar": false, "nearest_neighbours_Å": {"B–O": 1.37, "Bi–O": 2.28, "Ba–O": 2.66}, "neighbours": {"Ba1": "6 O at 2.68 Å [BaO₆ octahedron, angles 84 to 96°]", "Ba2": "8 O at 2.66 to 3.10 Å [1 more O at 3.29 Å]", "Bi": "6 O at 2.28 Å [BiO₆ octahedron, angles 81 to 99°]", "B": "3 O (2 at 1.37 and 1 at 1.41 Å)", "O1": "1 B at 1.37 Å and 4 Ba at 2.73 to 3.10 Å", "O2": "1 B at 1.41 Å, 1 Bi at 2.28 Å (B–O–Bi 130°) and 2 Ba at 2.80 and 2.86 Å", "O3": "1 B at 1.37 Å and 3 Ba (1 at 2.66, 1 at 2.68 and 1 at 2.71 Å)"}, "shortest_distances_of_other_pairs_Å": {"Ba–B": 3.16, "Ba–Bi": 3.74}, "lowest_mixture_of_other_formulas": [{"formula": "Ba3(BO3)2", "space_group": "C2/c", "share_of_atoms": 0.473, "formation_energy_eV_per_atom": -3.026, "structure_is_from": "our own calculations"}, {"formula": "Ba3Bi(BO3)3", "space_group": "R-3", "share_of_atoms": 0.25, "formation_energy_eV_per_atom": -2.728, "structure_is_by_analogy": true}, {"formula": "BaB2O4", "space_group": "P2_1/c", "share_of_atoms": 0.191, "formation_energy_eV_per_atom": -2.903, "structure_is_from": "our own calculations"}, {"formula": "Ba2Bi2O7", "space_group": "Imma", "share_of_atoms": 0.086, "formation_energy_eV_per_atom": -1.831, "structure_is_by_analogy": true}], "energy_above_that_mixture_meV_per_atom": -6}, "structure": {"cell": {"a": 13.221, "c": 9.695}, "sites": [["Ba", "3a", 0, 0, 0], ["Ba", "18f", 0.0353, 0.4639, 0.305], ["Bi", "3b", 0, 0, 0.5], ["B", "18f", 0.0571, 0.1972, 0.2479], ["O", "18f", -0.0055, 0.745, 0.8083], ["O", "18f", 0.034, 0.1658, 0.3887], ["O", "18f", 0.0413, 0.8684, 0.1766]], "relaxed_in": "r²SCAN", "before_relaxation": {"source": "a guess, made by putting other elements into another crystal's structure, and relaxing or resizing it with learned potentials", "space_group": "R-3", "cell": {"a": 13.168, "c": 9.81}, "sites": [["Ba", "3a", 0, 0, 0], ["Ba", "18f", 0.0398, 0.4638, 0.3075], ["Bi", "3b", 0, 0, 0.5], ["B", "18f", 0.0569, 0.201, 0.2471], ["O", "18f", 0.0023, 0.7484, 0.8092], ["O", "18f", 0.0447, 0.1766, 0.3872], ["O", "18f", 0.047, 0.8704, 0.1719]]}}, "notes_on_the_results": {"notes": ["The hull is built from a list of measured and predicted phases of these elements, in the same method. Most of those were relaxed by a learned potential and then loosely by DFT, which in a few left the potential's cell as it was. Unlike the crystal, the competing phases and elements weren't searched for opposed orders of spins that no one atom holds, which could lower some of them.", "The BaB₂O₄ in the mixture lies 8 meV per atom below a measured form, which is in space group R3c (COD 2015570).", "The relaxed crystal is itself among the listed phases, one built by analogy with a form of Ba₇SnB₆O₁₈.", "The magnetic order is undecided, since the lowest states are too close to rank with confidence. Each spin is spread over several atoms or lies between them. The spin density's absolute value adds up to 1.18 μB per formula unit, and the moments within atomic spheres, without their signs, to 0.76. The state that counts as parallel spins has a net moment of 1.00 μB per formula unit.", "The gap depends on the order: in r²SCAN and on the same k-points, another state, with a net moment of 1.0 μB per formula unit, has a gap that is 0.08 eV narrower.", "Spin–orbit coupling changes the gap by at most a third, and on average narrows the direct gaps by under a third of the least one, so the bands are taken not to be inverted by it. Its band edges weren't searched for again with spin–orbit coupling, so its gap with that may be too wide.", "In r²SCAN, a gap as narrow as this crystal's is often half the real one, or less.", "By the formula's charges, its Bi has a partly filled s shell, so in the real crystal those ions may split into two valences, and have no moments. In our tests the lowest forms of BaBiO₃, SrBiO₃ and BiO₂ had two Bi sites and no moments."]}, "run_times": {"relaxation_and_ground_state": ["The learned potential PET-MAD, first guess at the structure, which DFT may not use (32 atoms): 18 s on 4 vCPUs (AMD EPYC).", "Our DFT code, r²SCAN single point, 9 runs: from 7 s (32 atoms, 3×3×3 k-mesh, spin-polarised, light settings) to 2.9 min (64 atoms, 64 k-points, spin-polarised) on 16 vCPUs, summing to 8.9 min.", "Our DFT code, r²SCAN single point, 8 runs: from 12 s (32 atoms, 3×3×3 k-mesh, light settings) to 3.4 min (64 atoms, 50 k-points, spin-polarised) on 4 vCPUs, summing to 12 min.", "Our DFT code, r²SCAN relaxation, 3 runs (32 atoms): from 11 s (100 k-points, 2 steps) to 30 s (54 k-points, spin-polarised, 8 steps) on 16 vCPUs (AMD EPYC), summing to 57 s.", "Our DFT code, r²SCAN single point with band energies, 2 runs (64 atoms, 50 k-points, spin-polarised): 1.8 min (bands at 34 k-points) and 3.0 min (bands at 35 k-points) on 16 vCPUs (Intel Xeon).", "Our DFT code, r²SCAN single point with band energies (64 atoms, 3×3×3 k-mesh, bands at 9 k-points, spin-polarised): 99 s on 4 vCPUs (Intel Xeon).", "Our DFT code, r²SCAN+SOC single point with band energies (64 atoms, 3×3×3 k-mesh, bands at 9 k-points): 23 min on 16 vCPUs (Intel Xeon).", "Together these used 11 vCPU-hours."]}}